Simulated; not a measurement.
{"guest": "P", "face": "Ir(211)", "about": "P in place of Ir, from the face inwards. That bears on whether it gathers at the face of a growing film of Ir, or is buried in it. The face was cut from the crystal with a = 3.86 Å. It has (111) terraces three atoms wide, between (100) steps.", "method": "Plane-wave PAW DFT in VASP 6.6.1, with its usual datasets at 450 eV. rev-vdW-DF2 made the structures, from the proposals of the learned potential PET-MAD. RPBE, BEEF-vdW and r²SCAN+rVV10 are single points on those, with all lengths scaled to each one's own lattice. The face is an ideal one, in a small cell with no other defect, and energies are electronic unless they say otherwise. The slab is Ir56, 10.1 Å thick with its lowest 16 atoms held, in a cell of 0.73 nm² by 23.7 Å. Its k-mesh is 3×3 for structures and 4×4 shifted for energies, which are extrapolated from a Gaussian smearing of 0.2 eV, and have a dipole correction. The slab's runs have no spin, and each state was tested for a magnet from one start in rev-vdW-DF2. Against rev-vdW-DF2's, lengths are +0.7% in RPBE, +0.6% in BEEF-vdW, -0.4% in r²SCAN+rVV10. The guest is counted from PH3 less 3/2 H2, in the gas, and the atom that it replaces from solid Ir.", "search": "One Ir atom was replaced in each of 4 of its planes. At each site, PET-MAD relaxed 32 starts up to 1.5 Å off the site, and DFT the lowest one or two that stayed within 2.4 Å of it and left the other atoms on theirs. Any structure in which whole planes of the film had slid was set aside, even if lower, since these values are for the unfaulted film. The guest may be lower between the atoms, on top of the face, or where a neighbour has filled the site, none of which is sought here, and nor is any barrier.", "known_errors": ["Our check against measurements, mostly quoted ones, had only lone atoms in pure metals, with no halogen and only two on a lattice site. It added the interstitials' zero-point energies. For the deepest H's energy against the enthalpy of solution in the bulk, in 14 cases (H), rev-vdW-DF2 was off by a mean 0.11 eV (24% of their mean size), and by 21% in the changes between them, which met our mark. The first figure is 42% in RPBE, 52% in BEEF-vdW and 23% in r²SCAN+rVV10. For the face's state against the deepest, beside the enthalpy of segregation, in 15 cases (C, S, Si and H), rev-vdW-DF2 was off by a mean 0.29 eV (23% of their mean size), and by 56% in the changes between them, which missed our mark. The first figure is 25% in RPBE, 25% in BEEF-vdW and 30% in r²SCAN+rVV10. Those on a lattice site were off by 0.70 eV (50%) and 0.75 eV (79%), against measurements that we had marked beforehand as weak.", "In random samples, the differences between a case's states and tops moved by a mean 0.01 eV (1% of their mean size) and at most 0.10 eV, in 174 cases, with two more k-points each way in rev-vdW-DF2. Lone atoms' formation energies then moved by a mean 0.01 eV (1% of their mean size) and at most 0.14 eV, in 171 cases. The Bader charges' grid wasn't tested.", "Our DFT code, a second code with its own datasets, differed on the energies between states and tops by a mean 0.02 eV (1% of their mean size) and at most 0.14 eV, in 122 cases, and in r²SCAN+rVV10 by a mean 0.02 eV (1% of their mean size) and at most 0.15 eV, in 122 cases. It didn't repeat the formation energies.", "On lattice sites, a larger slab moved those differences in rev-vdW-DF2 by a mean 0.11 eV (13% of their mean size) and at most 0.53 eV, in 18 cases, and the formation energies by a mean 0.09 eV (5% of their mean size) and at most 0.59 eV, in 20 cases.", "Between the atoms, a larger slab moved those differences in rev-vdW-DF2 by a mean 0.08 eV (4% of their mean size) and at most 0.37 eV, in 9 cases, and the formation energies by a mean 0.05 eV (4% of their mean size) and at most 0.20 eV, in 9 cases.", "With three times the starts, on the same potential, 1 of 119 states and 1 of 15 tops were new or over 0.05 eV lower."], "sites": [{"site_under_the_outermost_atoms_Å": 0.0, "the_guest_lies": "in the site", "formation_energy_eV": {"rev-vdW-DF2": -2.0, "RPBE": -1.44, "BEEF-vdW": -1.78, "r²SCAN+rVV10": -1.98, "range": "0.56 eV, 31% of their mean size", "signs": "agree"}, "energy_over_that_at_4.6_Å_eV": {"rev-vdW-DF2": -3.07, "RPBE": -2.95, "BEEF-vdW": -2.95, "r²SCAN+rVV10": -3.29, "range": "0.34 eV, 11% of their mean size", "signs": "agree"}, "in_rev-vdW-DF2": {"move_off_the_site_Å": 0.21, "height_over_the_clean_face's_outermost_atoms_Å": -0.17, "nearest_neighbours_Å": {"Ir": [2.47, 2.47, 2.51, 2.51, 2.77, 2.84, 2.85]}, "bader_charge_e": 0.04, "largest_move_of_a_film_atom_Å": 0.11, "it_and_its_neighbours_Å": "P 0.00 0.00 -0.17; Ir -0.67 -1.21 -2.22; Ir 1.05 0.90 -2.22; Ir -2.44 0.22 -0.71; Ir -0.71 2.35 -0.71; Ir 1.93 -1.57 -1.40; Ir -1.67 -2.29 0.02; Ir 1.91 2.10 0.02"}}, {"site_under_the_outermost_atoms_Å": 0.7, "the_guest_lies": "in the site", "formation_energy_eV": {"rev-vdW-DF2": -0.81, "RPBE": -0.34, "BEEF-vdW": -0.69, "r²SCAN+rVV10": -0.76, "range": "0.47 eV, 72% of their mean size", "signs": "agree"}, "energy_over_that_at_4.6_Å_eV": {"rev-vdW-DF2": -1.88, "RPBE": -1.85, "BEEF-vdW": -1.86, "r²SCAN+rVV10": -2.06, "range": "0.21 eV, 11% of their mean size", "signs": "agree"}, "in_rev-vdW-DF2": {"move_off_the_site_Å": 0.34, "height_over_the_clean_face's_outermost_atoms_Å": -0.88, "nearest_neighbours_Å": {"Ir": [2.39, 2.42, 2.47, 2.51, 2.52, 2.83, 2.86]}, "bader_charge_e": 0.2, "largest_move_of_a_film_atom_Å": 0.51, "it_and_its_neighbours_Å": "P 0.00 0.00 -0.88; Ir -2.34 0.17 -1.35; Ir 0.87 -2.11 -0.08; Ir -0.61 2.35 -1.35; Ir 1.09 0.87 -2.96; Ir -0.62 -1.22 -3.00; Ir 2.03 1.96 -0.69; Ir -1.61 -2.36 -0.71"}}, {"site_under_the_outermost_atoms_Å": 2.2, "the_guest_lies": "in the site", "formation_energy_eV": {"rev-vdW-DF2": 0.37, "RPBE": 0.77, "BEEF-vdW": 0.45, "r²SCAN+rVV10": 0.52, "range": "0.40 eV, 76% of their mean size", "signs": "agree"}, "energy_over_that_at_4.6_Å_eV": {"rev-vdW-DF2": -0.7, "RPBE": -0.73, "BEEF-vdW": -0.72, "r²SCAN+rVV10": -0.78, "range": "0.08 eV, 11% of their mean size", "signs": "agree"}, "in_rev-vdW-DF2": {"move_off_the_site_Å": 0.53, "height_over_the_clean_face's_outermost_atoms_Å": -2.03, "nearest_neighbours_Å": {"Ir": [2.35, 2.38, 2.38, 2.45, 2.45, 2.84, 2.84]}, "bader_charge_e": 0.38, "largest_move_of_a_film_atom_Å": 0.14, "it_and_its_neighbours_Å": "P 0.00 0.00 -2.03; Ir -1.45 1.18 -0.61; Ir -0.50 -1.32 -0.11; Ir 1.19 0.76 -0.11; Ir -0.51 2.18 -3.03; Ir -2.23 0.06 -3.04; Ir 2.14 1.85 -2.27; Ir -1.39 -2.47 -2.27"}}, {"site_under_the_outermost_atoms_Å": 4.6, "the_guest_lies": "in the site", "formation_energy_eV": {"rev-vdW-DF2": 1.07, "RPBE": 1.51, "BEEF-vdW": 1.17, "r²SCAN+rVV10": 1.3, "range": "0.44 eV, 35% of their mean size", "signs": "agree"}, "in_rev-vdW-DF2": {"move_off_the_site_Å": 0.32, "height_over_the_clean_face's_outermost_atoms_Å": -4.84, "nearest_neighbours_Å": {"Ir": [2.49, 2.5, 2.5, 2.51, 2.74, 2.75, 2.78, 2.79, 2.9, 2.9, 2.98, 2.99]}, "bader_charge_e": 0.18, "largest_move_of_a_film_atom_Å": 0.04, "it_and_its_neighbours_Å": "P 0.00 0.00 -4.84; Ir -0.70 -1.19 -6.92; Ir 1.03 0.93 -6.92; Ir -2.44 0.23 -5.36; Ir -0.71 2.35 -5.36; Ir 1.88 -1.53 -6.11; Ir -1.59 1.30 -3.01; Ir -1.59 -2.27 -4.58; Ir 1.91 2.02 -4.58; Ir -0.69 -1.18 -2.28; Ir 1.02 0.91 -2.28; Ir 1.02 -2.59 -3.77; Ir 2.75 -0.47 -3.77"}}], "doubts": ["Some of these results are doubtful; see the notes after them."], "notes_on_the_results": {"doubts": ["The state at 2.2 Å isn't the lowest that was found. A structure with the guest over 2.4 Å from the site lies 2.04 eV lower, in rev-vdW-DF2 on the structures' mesh, and such structures weren't sought for themselves."]}, "run_times": ["rev-vdW-DF2 single points on a crystal at several volumes in VASP (1 atoms): 359 s on 16 vCPUs (AMD EPYC).", "RPBE single points on a crystal at several volumes in VASP (1 atoms): 35 s on 16 vCPUs (AMD EPYC).", "BEEF-vdW single points on a crystal at several volumes in VASP (1 atoms): 226 s on 16 vCPUs (Intel Xeon).", "r²SCAN+rVV10 single points on a crystal at several volumes in VASP (1 atoms): 80 s on 16 vCPUs (AMD EPYC).", "a search with the learned potential PET-MAD, 5 runs (56 atoms): 47 to 91 s each on 16 vCPUs (AMD EPYC, Intel Xeon).", "rev-vdW-DF2 relaxation of a slab in VASP, with the learned potential PET-MAD choosing the steps, 11 runs (56 atoms): 634 to 1,443 s each on 16 vCPUs (AMD EPYC, Intel Xeon).", "rev-vdW-DF2 single point on a slab in VASP, with Bader's charges by critic2, 7 runs (56 atoms): 415 to 745 s each on 16 vCPUs (AMD EPYC, Intel Xeon).", "RPBE, BEEF-vdW and r²SCAN+rVV10 single points on a slab in VASP, 5 runs (56 atoms): 2,329 to 4,577 s each on 16 vCPUs (AMD EPYC, Intel Xeon).", "rev-vdW-DF2 test for spin in VASP, 5 runs (56 atoms): 1,705 to 2,520 s each on 16 vCPUs (AMD EPYC).", "rev-vdW-DF2 relaxation of a molecule, and its single points in four functionals, in VASP, 2 runs (2 to 4 atoms): 132 to 197 s each on 16 vCPUs (AMD EPYC)."]}